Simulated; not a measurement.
{"reaction": "InCl2(NEt2) → InCl(NEt2) + Cl", "what": "Loss of Cl from dichloro(diethylamido)indium as a radical, in the gas", "ligands": {"NEt2": "diethylamido"}, "about": "Each species is calculated as one uncharged molecule in vacuum, in its lowest form found, whatever its form in a real solid, liquid or vapour. Molecules are chosen to fill series, and some have never been made.", "series": ["Loss of Cl from MCl2(NEt2) as a radical, in the gas", "Loss of X from In(NEt2)X2 as a radical, in the gas", "Loss of Cl from InCl2Z as a radical, in the gas"], "method": {"program": "The DFT code, in Gaussian basis sets, with all electrons and scalar relativity (X2C).", "structures": "Shapes, conformers and spins were searched with the learned potential OrbMol-v2. The lowest few of each spin were then relaxed in PBE0-D3(BJ), which also gave the harmonic vibrations. That used x2c-TZVPPall on C and H, and the energies' basis on other atoms.", "energies": "Single points on those structures, each with a search for lower electronic states, in x2c-TZVPPall (quadruple zeta from K on) with added diffuse functions, and with no counterpoise correction. Open shells are unrestricted, and so is a singlet where that lowers it. Each species has the spin that is lowest in ωB97M-V, which is the main method. ωB97M(2) is a double hybrid.", "CCSD(T)": "On restricted Hartree–Fock orbitals, in x2c-TZVPPall, plus MP2's change on going to x2c-QZVPPall with added diffuse functions. Hf to Hg instead have cc-pwCVTZ-PP and cc-pwCVQZ-PP, with core potentials. The valence is correlated, with any shells just under it, and the rest is frozen. It isn't extrapolated to a complete basis.", "thermal_terms": "An ideal gas at 1 bar, of rigid rotors with PBE0-D3(BJ)'s unscaled harmonic vibrations. The entropy of modes under about 100 cm⁻¹ is damped by Grimme's formula. Only one conformer counts, so entropies and free energies of floppy molecules are rough. All the methods share these terms, and the spin–orbit shift.", "charges_and_bond_orders": "Intrinsic charges and spin populations come from the DFT code's own form of intrinsic atomic orbitals, and bond orders are Wiberg–Mayer indices in similar orbitals.", "spin_orbit_coupling": "Its shift is that of self-consistent two-component PBE0, in a triple-zeta basis with spin–orbit core potentials on heavy atoms. A light degenerate radical has its first-order lowering instead, and a free F, Cl or Br atom has its hydride's shift plus that lowering (an atom's from the DFT code's built-in PBE atom)."}, "check_against_measurements": "This reaction counts as unchecked, as the check had too few cases like it. On 36 measured main-group bond enthalpies (nearly all to H, halogens or alkyls, and none of them to Ga or In), ωB97M-V is off by a mean of 10 kJ/mol (3.1%), and passes the marks that were set beforehand.", "check_of_the_search": "Of 139 random reactions that were searched again, with 2.5 times the effort and other random starts, 0 of 263 species and 2 of 32 saddles came out over 4 kJ/mol lower. The largest fall in a barrier was 41 kJ/mol (13%). The reaction enthalpies moved by a mean of 0.1 kJ/mol (0.04%). That leaves out 1 whose repeat hadn't ended.", "products_less_reactants": {"enthalpy_at_298_K_kJ_per_mol": {"ωB97M-V": 365.7, "PBE0-D3(BJ)": 354.0, "r²SCAN-D4": 349.9, "ωB97M(2)": 370.3, "CCSD(T)": 355.3}, "agreement": "The 5 values agree on its sign. They span 20 kJ/mol, or 6% of ωB97M-V's.", "its_parts_kJ_per_mol": {"ωB97M-V electronic energy": 375.7, "spin–orbit shift": -3.2, "PBE0-D3(BJ) zero-point energy": -10.5, "heating to 298 K": 3.7}, "PBE0-D3(BJ)_entropy_at_298_K_J_per_mol_K": 145, "ωB97M-V_Gibbs_energy_at_1_bar_kJ_per_mol": {"298 K": 322, "500 K": 293, "700 K": 263}, "D3(BJ)_dispersion's_part_of_PBE0's_value_kJ_per_mol": 3.7}, "the_broken_bond_in_PBE0-D3(BJ)": {"ligand": "Cl", "distances_Å": {"In–Cl": 2.324}, "bond_order": 0.88, "relaxed_force_constant_N_per_m": 205, "ligand's_intrinsic_charge_e": -0.38, "ligand's_Bader_charge_e": -0.6, "electronic_energy_to_part_the_unrelaxed_fragments_kJ_per_mol": 390, "their_relaxation_afterwards_kJ_per_mol": {"the rest": -29, "the ligand": 0}}, "ceilings_on_the_rate": {"method": "A rough ceiling, as no path was searched: the equilibrium constant, times the rate at which the two products would rejoin if every collision of hard spheres 5 Å across did so, and at most kT/h. A barrier to rejoining, a change of spin or the need to line up makes the real rate lower, perhaps by powers of ten. It's the forward rate alone, in the high-pressure limit, so a small molecule at a reactor's pressure can be far slower, and a surface far faster. The rates aren't checked against measurements, and an error of 10 kJ/mol changes one 8-fold at 300 °C. The methods share their entropies, whose error can be tenfold too, and isn't in the spread.", "200 °C": {"log10_of_the_rate_per_s": {"ωB97M-V": -22.9, "PBE0-D3(BJ)": -21.6, "r²SCAN-D4": -21.2, "ωB97M(2)": -23.4, "CCSD(T)": -21.8}, "spread_across_methods_in_powers_of_ten": 2.2, "in_ωB97M-V": {"set_by": "the products' parting", "ΔH_kJ_per_mol": 366, "log10_of_the_prefactor_of_exp(−ΔH/RT)_per_s": 17.5}}, "300 °C": {"log10_of_the_rate_per_s": {"ωB97M-V": -15.9, "PBE0-D3(BJ)": -14.9, "r²SCAN-D4": -14.5, "ωB97M(2)": -16.3, "CCSD(T)": -15.0}, "spread_across_methods_in_powers_of_ten": 1.9, "in_ωB97M-V": {"set_by": "the products' parting", "ΔH_kJ_per_mol": 367, "log10_of_the_prefactor_of_exp(−ΔH/RT)_per_s": 17.5}}, "400 °C": {"log10_of_the_rate_per_s": {"ωB97M-V": -11.0, "PBE0-D3(BJ)": -10.1, "r²SCAN-D4": -9.8, "ωB97M(2)": -11.3, "CCSD(T)": -10.2}, "spread_across_methods_in_powers_of_ten": 1.6, "in_ωB97M-V": {"set_by": "the products' parting", "ΔH_kJ_per_mol": 367, "log10_of_the_prefactor_of_exp(−ΔH/RT)_per_s": 17.5}}}, "species": [{"species": "InCl2(NEt2)", "name": "dichloro(diethylamido)indium", "formula": "C4H10Cl2InN", "spin": "singlet", "starts_relaxed": {"by the learned potential": 32, "by DFT, until clearly higher": 3}, "in_PBE0-D3(BJ)": {"bonds_to_the_centre": [{"ligand": "Cl", "count": 1, "distances_Å": {"In–Cl": 2.31}, "bond_order": 0.9, "relaxed_force_constant_N_per_m": 215, "ligand's_intrinsic_charge_e": -0.36}, {"ligand": "Cl", "count": 1, "distances_Å": {"In–Cl": 2.324}, "bond_order": 0.88, "relaxed_force_constant_N_per_m": 205, "ligand's_intrinsic_charge_e": -0.38}, {"ligand": "NEt2", "count": 1, "distances_Å": {"In–N": 1.996}, "bond_order": 0.95, "relaxed_force_constant_N_per_m": 274, "ligand's_intrinsic_charge_e": -0.24}], "angles_degrees": {"Cl–In–Cl": [114], "Cl–In–N": [114, 131]}, "centre's_charge_e": {"intrinsic": 0.99, "Bader": 1.6}, "dipole_moment_D": 3.69, "highest_filled_level_eV": -6.68, "orbital_gap_eV": 4.75, "zero_point_energy_kJ_per_mol": 369.0, "entropy_at_298_K_J_per_mol_K": 469, "strongest_harmonic_infrared_bands_[cm⁻¹,km/mol]": [[373, 71], [1185, 54], [1233, 53], [2981, 68], [3000, 84]], "atoms_Å": "In 0.000 0.000 0.000; Cl 0.802 0.509 2.105; Cl -2.319 -0.074 -0.144; C 0.050 0.550 -3.756; C 0.151 -0.692 -2.885; N 0.941 -0.529 -1.678; C 2.370 -0.453 -1.889; C 3.156 -0.356 -0.603; H -0.443 1.360 -3.212; H -0.537 0.342 -4.653; H 1.031 0.903 -4.076; H -0.856 -1.015 -2.608; H 0.588 -1.515 -3.467; H 2.679 -1.356 -2.435; H 2.633 0.399 -2.532; H 2.937 0.570 -0.064; H 4.227 -0.365 -0.809; H 2.935 -1.195 0.061"}}, {"species": "InCl(NEt2)", "name": "chloro(diethylamido)indium", "formula": "C4H10ClInN", "spin": "doublet", "⟨S²⟩_in_ωB97M-V": 0.755, "starts_relaxed": {"by the learned potential": 32, "by DFT, until clearly higher": 3}, "in_PBE0-D3(BJ)": {"bonds_to_the_centre": [{"ligand": "Cl", "count": 1, "distances_Å": {"In–Cl": 2.495}, "bond_order": 0.76, "relaxed_force_constant_N_per_m": 102, "ligand's_intrinsic_charge_e": -0.52}, {"ligand": "NEt2", "count": 1, "distances_Å": {"In–N": 2.581}, "bond_order": 0.32, "relaxed_force_constant_N_per_m": 16, "ligand's_intrinsic_charge_e": 0.18}], "angles_degrees": {"Cl–In–N": [76]}, "centre's_charge_e": {"intrinsic": 0.34, "Bader": 0.67}, "centre's_intrinsic_spin_population": -0.02, "dipole_moment_D": 4.71, "highest_filled_level_eV": -6.25, "orbital_gap_eV": 3.34, "zero_point_energy_kJ_per_mol": 358.6, "entropy_at_298_K_J_per_mol_K": 450, "strongest_harmonic_infrared_bands_[cm⁻¹,km/mol]": [[265, 64], [1499, 22], [2983, 51], [3051, 21], [3132, 68]], "atoms_Å": "In 0.000 0.000 0.000; Cl -2.112 -0.917 0.961; C 1.261 -2.866 1.607; C 0.444 -3.471 0.487; N 0.109 -2.523 -0.534; C -0.670 -3.080 -1.599; C -1.032 -2.061 -2.657; H 1.543 -3.631 2.332; H 0.680 -2.109 2.138; H 2.175 -2.409 1.224; H 0.983 -4.311 0.020; H -0.488 -3.900 0.882; H -1.579 -3.525 -1.171; H -0.108 -3.917 -2.040; H -1.680 -1.288 -2.239; H -1.573 -2.536 -3.477; H -0.138 -1.589 -3.071"}}, {"species": "Cl", "name": "chlorine atom", "formula": "Cl", "smiles": "[Cl]", "spin": "doublet", "⟨S²⟩_in_ωB97M-V": 0.752}], "run_times": ["search over shapes, conformers and spins, with the learned potential OrbMol-v2, 2 runs (17 to 18 atoms): 72 to 158 s each on 4 vCPUs (AMD EPYC).", "PBE0-D3(BJ) relaxations and vibrations, in the DFT code, 2 runs (17 to 18 atoms): 337 to 417 s each on 8 vCPUs (AMD EPYC).", "single points in four functionals, with PBE0's charges and bond orders, in the DFT code, 2 runs (17 to 18 atoms): 149 to 161 s each on 8 vCPUs (AMD EPYC).", "PBE0-D3(BJ) relaxations and vibrations, in the DFT code (1 atoms): 5 s on 4 vCPUs (Intel Xeon).", "single points in four functionals, with PBE0's charges and bond orders, in the DFT code (1 atoms): 7 s on 4 vCPUs (Intel Xeon).", "PBE0 single points without and with spin–orbit coupling, in the DFT code, 2 runs (17 to 18 atoms): 18 to 152 s each on 8 vCPUs (AMD EPYC).", "CCSD(T) in a triple-zeta basis, and MP2 in a quadruple-zeta one, in the DFT code, 2 runs (17 to 18 atoms): 287 to 793 s each on 32 vCPUs (AMD EPYC).", "CCSD(T) in a triple-zeta basis, and MP2 in a quadruple-zeta one, in the DFT code, in which at least one calculation stopped for want of memory (17 atoms): 186 s on 16 vCPUs (AMD EPYC).", "PBE0 single points without and with spin–orbit coupling, in the DFT code (2 atoms): 3 s on 4 vCPUs (AMD EPYC).", "CCSD(T) in a triple-zeta basis, and MP2 in a quadruple-zeta one, in the DFT code (1 atoms): 4 s on 4 vCPUs (AMD EPYC).", "PBE0-D3(BJ) single points of the two unrelaxed fragments, in the DFT code (17 atoms): 12 s on 4 vCPUs (AMD EPYC)."]}